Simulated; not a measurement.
{"formula": "Li2GeO3", "space_group": "Cmc2_1", "property": "the electronic and static permittivities, Born charges and optical vibrations at Γ", "method": {"name": "the dielectric response, starting from the crystal as relaxed in revPBE", "program": "our DFT code", "run_in": "revPBE", "as_run": ["Our DFT code calculated the response to a field and the vibrations at Γ by perturbation theory in revPBE, for the relaxed crystal."], "by_quantity": ["birefringence: revPBE, of the electrons alone, at long wavelengths; in size", "refractive index: revPBE, of the electrons alone, at long wavelengths"], "in_general": "Perturbation theory gives the electronic permittivity and, except in most magnets, the Born charges. Where it can't take the ground state's functional, another stands in. Harmonic vibrations give the ions' part. Against measurements, r²SCAN's electronic permittivity was typically 5% off (HSE06's 2%), at worst 31% high or 66% low, and the top frequency 3%. Across 120 crystals, r²SCAN's static permittivity was typically 4% off below 20, and 21% above. Our DFT code gives the electrons' response and force constants. A repeat uses VASP. Our own scripts take slopes where runs give only forces or Berry phases, impose symmetry and sum rules, find the modes, and apply Gonze and Lee's formulas."}, "notes": ["Our DFT code calculated the response to a field and the vibrations at Γ by perturbation theory in revPBE, for the relaxed crystal."], "structure": {"cell": {"a": 9.805, "b": 5.603, "c": 4.987}, "sites": [["Li", "8b", 0.1758, 0.1552, 0], ["Ge", "4a", 0, 0.3231, 0.4851], ["O", "4a", 0, 0.3674, 0.8536], ["O", "8b", 0.1524, 0.1836, 0.3956]], "relaxed_in": "revPBE", "starting_structure": "a measured one from the Crystallography Open Database"}, "values": {"electronic_permittivity": 2.98, "static_permittivity": 7.3, "refractive_index": 1.726, "birefringence": 0.049, "lowest_optical_vibration_at_Γ_in_cm⁻¹": 150, "highest_vibration_at_Γ_without_the_longitudinal_shift_in_cm⁻¹": 753, "highest_vibration_at_Γ_with_the_longitudinal_shift_in_cm⁻¹": 839}, "notes_on_the_results": {"notes": ["Electronic permittivity ε∞, with the ions held: 2.92 along a, 2.93 along b and 3.09 along c, with a mean of 2.98. Well below the gap and above the vibrations, the mean gives a refractive index of 1.726, and the birefringence is 0.049.", "Born charges in e, as means over directions: Li +1.07, Ge +2.98 (principal values +2.68, +2.94 and +3.33), O1 −1.83 (principal values −2.82, −1.54 and −1.14), O2 −1.64 (principal values −2.05, −1.46 and −1.42). For a shift and a field along c they are +1.04, +3.33, −2.45 and −1.48.", "Static permittivity, with the ions free and the cell held: 6.63 along a, 6.75 along b and 8.45 along c, with a mean of 7.28. Of the 4.30 that the ions add to the mean, 0.81 comes from the vibration at 305 cm⁻¹ (kinetic energy 60% Li, 25% O and 16% Ge), 0.52 from that at 321 cm⁻¹ (86% Li and 13% O) and 0.48 from that at 434 cm⁻¹ (70% Li and 30% O). The lowest vibration that adds 0.1 or more is at 227 cm⁻¹ (82% O and 18% Li), and adds 0.21. The polar vibrations' mean frequency, weighted by what each adds and taken over inverse squares, is 358 cm⁻¹.", "Optical vibrations at Γ, without the longitudinal shift, run from 150 to 753 cm⁻¹, and number 33. The lowest one's kinetic energy is 61% Ge and 33% O, and the highest one's 91% O. With the field that a long polar wave brings, the highest frequency in any direction is 839 cm⁻¹, and that vibration's kinetic energy is 75% O and 20% Ge."]}, "run_times": {"this_calculation": ["Our DFT code, revPBE DFPT Γ-point phonons, permittivity and Born charges with their ground state (12 atoms, 72 k-points, 288-point k-mesh for the field's response in a reduced basis): 3.3 min on 16 vCPUs (Intel Xeon)."]}}